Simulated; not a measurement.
{"material": "amorphous SiO₂/largely crystalline HfO₂ with an oxide layer of 50% Ce and 50% Cs, at 3.6×10¹⁴ cations/cm²", "family": "thinner and thicker dipole layers between amorphous silica and largely crystalline hafnia", "design": {"dopant": "Ce", "codopant": "Cs", "share": 50, "cations": 4}, "added_cations_1e14_per_cm2": {"Ce": 1.81, "Cs": 1.81}, "method": "Learned potentials made this structure. NEP89 quenched the two films, and PET-MAD relaxed them, and then, with every mass set to 25 u, melted the middle of the stack at 5000 K, held it at 3200 K for 4.5 ps, cooled it to 1400 K in 9 ps and then to 100 K, and relaxed it. r²SCAN at 500 eV (PAW, Γ point, dipole correction) then relaxed it for up to 12 steps, towards 0.12 eV/Å. Atoms tagged 0 stayed where the potentials put them, and those tagged 2 moved as one body. The undoped stacks' and crystalline oxides' values were calculated beforehand in the DFT code, with the same PAW files. A threshold shift is the vacuum step of a blank, which is the same stack with a layer of HfO₂, less this stack's. The blank's layer has as many cations as this one. What HSE06 adds to the blank is taken from a blank with eight. No cell was tested for whether bonds still join the silica to the hafnia.", "check_against_measurements": "At this dose the method failed its check. With La, Al and Y, mean shifts from the blank were 0.165 V off, where predicting no shift gives 0.166, though the three came out in the measured order. From the stack with no layer, which wasn't the check's zero, they were 0.05 V off. The measured values were interpolated or scaled from other doses, and the other elements and quantities are unchecked at this one. No measured shift was compared for Ce. No measured shift was compared for Cs.", "limits": "There is no silicon channel, gate metal or fixed charge, and the layer was put at the interface by hand. The potentials have no explicit long-range electrostatics. PET-MAD's energies favour large dipoles more than r²SCAN's do, so it probably exaggerates differences between layers. The slab's free faces can set its gap. The melt's height is fixed by an assumed volume for each oxide, which the added thickness mostly repeats.", "note": "This is one small glass. Its step scatters from glass to glass by 0.6 to 1.2 V, depending on the layer, so only the mean of many is a prediction. A state's shares are as the DFT code divides it among the atoms, and another division would give other shares.", "zero_of_the_shifts": "The blank only adds HfO₂ to HfO₂, which should shift nothing, yet its vacuum step lies 0.21 ± 0.05 V from that of the stack with no layer, for an unknown cause. So the zero of these shifts is unsure by about that much, and those from the blank were mostly more negative than the measured ones.", "threshold_shift_of_all_cells_V": {"mean": -0.886, "standard_error": 0.075, "cells": 119, "mean_from_the_stack_with_no_layer": -0.658}, "r2SCAN": {"vacuum_step_hafnia_less_silica_eV": 0.459, "slab_gap_eV": 1.291, "highest_filled_state_shares": {"O": 0.94, "Si": 0.0, "Hf": 0.06, "Ce": 0.0, "Cs": 0.0}, "lowest_empty_state_shares": {"O": 0.07, "Si": 0.0, "Hf": 0.01, "Ce": 0.93, "Cs": 0.0}, "threshold_shift_V": -1.648, "largest_force_left_eV_per_angstrom": 0.118, "dopants": {"Ce": {"effective_coordination_number": 5.37, "oxygen_bond_angstrom": 2.226, "share_of_its_oxygens_on_Si": 0.17, "share_of_its_oxygens_on_Hf": 0.92}, "Cs": {"effective_coordination_number": 7.59, "oxygen_bond_angstrom": 3.223, "share_of_its_oxygens_on_Si": 0.72, "share_of_its_oxygens_on_Hf": 0.33}}, "Si_O_Si_bridges": 43, "oxygens_on_one_Si": 10, "O_O_bonds": 0}, "structure_from_the_learned_potentials": {"cell_angstrom": [10.5, 10.5, 28.0], "elements": "O O Si O O O O O O O Si O O O Si Si O O Si Si O O Si Si O O Si O Si Si O Si Si Si Si Si O Si Si O Si O Si O O O O O Si O O O O O O Si O O O O O O O Si O O Si O O O O O O Hf Hf Hf O O O Hf O O O O O Hf O O O Hf Hf Hf O O O Hf O O O O O Hf O O O O O O O Hf O O O O Hf O Hf O O Hf Hf O O O Hf O O O O O Hf O Hf Hf Hf Hf O Hf O O O Hf O Hf Ce O O O Ce O Cs Cs O", "tags": "101000101101001011110110100000111000111111111010111100001000001000010111221122212111221111121222212112122121221211111212211122222221111211122221111111111", "positions_angstrom": [[8.439, 8.893, 9.967], [10.096, 2.97, 6.045], [1.153, 9.544, 11.131], [10.276, 7.886, 8.168], [8.275, 9.634, 7.525], [0.673, 5.413, 7.287], [8.741, 5.573, 9.983], [6.567, 9.819, 5.38], [1.193, 6.244, 9.693], [2.523, 9.466, 17.653], [7.968, 6.648, 6.394], [5.83, 6.747, 13.725], [10.433, 0.871, 7.59], [6.603, 4.826, 8.386], [6.358, 7.015, 12.195], [10.237, 1.318, 6.035], [5.352, 4.213, 15.748], [1.684, 2.77, 12.828], [0.64, 3.891, 12.384], [2.268, 5.483, 10.623], [8.426, 7.992, 5.538], [3.44, 1.787, 11.109], [8.61, 3.789, 13.864], [3.906, 7.888, 7.944], [3.537, 6.417, 10.89], [9.047, 0.356, 5.411], [1.273, 0.52, 8.421], [5.052, 3.951, 6.565], [8.095, 9.594, 5.912], [8.754, 8.41, 8.477], [7.672, 3.495, 10.3], [3.863, 7.992, 10.908], [3.119, 2.567, 9.712], [2.573, 0.771, 5.881], [4.541, 2.48, 7.015], [5.128, 10.182, 6.045], [2.532, 8.737, 11.475], [2.431, 1.398, 12.406], [8.726, 8.873, 11.595], [7.873, 7.618, 12.175], [7.153, 5.052, 9.925], [5.271, 8.163, 11.666], [5.249, 2.584, 15.582], [2.812, 4.122, 9.954], [5.877, 1.99, 14.257], [2.347, 10.496, 7.316], [10.149, 4.322, 13.562], [4.578, 6.407, 7.795], [9.226, 3.993, 9.976], [1.535, 5.21, 12.034], [6.266, 5.861, 10.995], [10.344, 3.504, 11.01], [7.896, 7.128, 7.963], [5.435, 1.147, 6.727], [3.135, 2.264, 6.219], [9.962, 4.317, 7.007], [1.216, 0.47, 11.845], [4.354, 2.448, 8.622], [2.32, 7.533, 7.705], [6.473, 6.124, 6.037], [8.878, 5.3, 6.284], [1.109, 0.936, 5.2], [4.11, 8.548, 9.399], [0.96, 6.769, 8.181], [9.624, 3.639, 8.454], [4.681, 8.892, 6.93], [5.628, 5.337, 7.188], [1.804, 1.891, 9.076], [3.78, 10.468, 5.121], [10.373, 8.688, 11.67], [3.615, 2.425, 15.977], [1.042, 9.874, 9.535], [5.978, 5.705, 20.868], [7.233, 2.203, 22.45], [6.352, 1.952, 18.776], [3.592, 7.664, 17.448], [8.701, 5.707, 21.055], [5.978, 2.204, 20.868], [5.941, 0.454, 22.824], [1.021, 5.59, 18.726], [5.939, 7.46, 22.824], [8.336, 0.198, 15.588], [5.291, 9.274, 17.027], [10.262, 5.749, 17.087], [0.686, 3.956, 22.816], [9.817, 7.455, 21.343], [8.244, 10.217, 12.288], [9.97, 4.294, 19.262], [5.343, 6.607, 16.664], [6.205, 9.384, 18.781], [9.72, 0.465, 16.986], [7.235, 9.202, 22.45], [2.744, 5.812, 16.991], [3.453, 2.206, 21.064], [5.981, 9.2, 20.866], [9.815, 3.955, 21.342], [0.687, 0.455, 22.817], [4.824, 7.554, 19.159], [8.703, 9.204, 21.056], [10.265, 0.171, 18.984], [7.455, 7.775, 18.566], [4.565, 7.458, 21.354], [3.573, 8.361, 15.405], [8.382, 7.453, 22.873], [3.127, 3.955, 22.876], [7.726, 5.591, 17.143], [5.939, 3.958, 22.825], [7.563, 4.932, 13.384], [8.38, 3.955, 22.868], [1.978, 9.204, 22.449], [7.439, 3.632, 18.688], [0.685, 7.455, 22.817], [4.753, 3.959, 18.912], [7.659, 7.51, 15.568], [8.914, 7.346, 17.272], [9.92, 2.37, 16.997], [7.444, 0.677, 13.96], [0.729, 5.699, 20.86], [3.149, 0.66, 13.601], [1.979, 5.703, 22.448], [7.234, 5.705, 22.449], [10.046, 7.392, 19.183], [4.954, 0.476, 19.279], [10.216, 8.833, 17.009], [9.816, 0.456, 21.344], [3.45, 9.208, 21.064], [3.126, 0.456, 22.879], [3.451, 5.707, 21.062], [0.726, 2.203, 20.862], [8.382, 0.454, 22.871], [4.567, 0.456, 21.355], [0.958, 0.401, 15.86], [6.84, 5.526, 15.211], [0.856, 8.982, 18.773], [5.679, 8.341, 15.251], [4.567, 3.958, 21.352], [5.913, 1.921, 16.883], [3.446, 3.998, 17.362], [6.006, 9.774, 14.048], [0.728, 9.2, 20.862], [8.699, 2.204, 21.055], [1.98, 2.205, 22.448], [3.125, 7.455, 22.877], [9.064, 3.993, 17.527], [6.212, 5.756, 18.625], [7.545, 0.372, 18.51], [1.96, 3.83, 18.505], [8.311, 3.974, 15.462], [2.905, 0.1, 15.73], [2.127, 7.317, 18.915], [0.973, 7.068, 14.382], [6.332, 0.698, 10.161], [8.475, 2.317, 13.297]]}, "structure_after_r2SCAN": {"cell_angstrom": [10.5, 10.5, 28.0], "elements": "O O Si O O O O O O O Si O O O Si Si O O Si Si O O Si Si O O Si O Si Si O Si Si Si Si Si O Si Si O Si O Si O O O O O Si O O O O O O Si O O O O O O O Si O O Si O O O O O O Hf Hf Hf O O O Hf O O O O O Hf O O O Hf Hf Hf O O O Hf O O O O O Hf O O O O O O O Hf O O O O Hf O Hf O O Hf Hf O O O Hf O O O O O Hf O Hf Hf Hf Hf O Hf O O O Hf O Hf Ce O O O Ce O Cs Cs O", "tags": "101000101101001011110110100000111000111111111010111100001000001000010111221122212111221111121222212112122121221211111212211122222221111211122221111111111", "positions_angstrom": [[8.478, 8.926, 9.954], [10.096, 2.97, 6.045], [1.226, 9.534, 11.131], [10.276, 7.886, 8.168], [8.275, 9.634, 7.525], [0.673, 5.413, 7.287], [8.776, 5.596, 9.939], [6.567, 9.819, 5.38], [1.209, 6.25, 9.692], [2.887, 9.542, 17.584], [7.968, 6.648, 6.394], [5.996, 6.788, 13.712], [10.433, 0.871, 7.59], [6.603, 4.826, 8.386], [6.452, 7.039, 12.17], [10.237, 1.318, 6.035], [5.604, 4.281, 15.642], [1.748, 2.762, 12.812], [0.75, 3.925, 12.372], [2.328, 5.5, 10.578], [8.426, 7.992, 5.538], [3.449, 1.802, 11.059], [8.777, 3.822, 13.806], [3.906, 7.888, 7.944], [3.61, 6.428, 10.794], [9.047, 0.356, 5.411], [1.273, 0.52, 8.421], [5.052, 3.951, 6.565], [8.095, 9.594, 5.912], [8.754, 8.41, 8.477], [7.721, 3.522, 10.312], [3.935, 8.0, 10.882], [3.108, 2.579, 9.679], [2.573, 0.771, 5.881], [4.541, 2.48, 7.015], [5.128, 10.182, 6.045], [2.612, 8.736, 11.47], [2.499, 1.397, 12.387], [8.834, 8.881, 11.563], [7.958, 7.644, 12.124], [7.194, 5.064, 9.909], [5.336, 8.166, 11.648], [5.54, 2.65, 15.493], [2.829, 4.142, 9.878], [6.124, 2.043, 14.153], [2.347, 10.496, 7.316], [10.306, 4.407, 13.558], [4.578, 6.407, 7.795], [9.273, 4.022, 9.984], [1.686, 5.214, 12.022], [6.322, 5.882, 10.98], [10.431, 3.581, 10.992], [7.896, 7.128, 7.963], [5.435, 1.147, 6.727], [3.135, 2.264, 6.219], [9.962, 4.317, 7.007], [1.28, 0.444, 11.874], [4.354, 2.448, 8.622], [2.32, 7.533, 7.705], [6.473, 6.124, 6.037], [8.878, 5.3, 6.284], [1.109, 0.936, 5.2], [4.149, 8.578, 9.379], [0.96, 6.769, 8.181], [9.624, 3.639, 8.454], [4.681, 8.892, 6.93], [5.628, 5.337, 7.188], [1.788, 1.911, 9.045], [3.78, 10.468, 5.121], [10.466, 8.634, 11.626], [3.924, 2.463, 15.917], [1.092, 9.879, 9.54], [6.406, 5.778, 20.77], [7.661, 2.276, 22.351], [6.743, 2.043, 18.671], [3.966, 7.743, 17.398], [9.129, 5.78, 20.956], [6.407, 2.276, 20.769], [6.369, 0.527, 22.726], [1.409, 5.667, 18.629], [6.367, 7.533, 22.726], [8.613, 0.228, 15.518], [5.674, 9.32, 16.957], [10.65, 5.816, 16.955], [1.114, 4.028, 22.718], [10.245, 7.528, 21.244], [8.451, 10.255, 12.243], [10.362, 4.375, 19.137], [5.705, 6.646, 16.605], [6.617, 9.461, 18.697], [9.988, 0.529, 16.945], [7.663, 9.275, 22.351], [3.122, 5.884, 16.934], [3.881, 2.279, 20.965], [6.409, 9.273, 20.768], [10.244, 4.028, 21.243], [1.115, 0.528, 22.718], [5.233, 7.641, 19.07], [9.131, 9.277, 20.957], [10.636, 0.245, 18.899], [7.858, 7.85, 18.463], [4.993, 7.531, 21.256], [3.92, 8.441, 15.361], [8.81, 7.526, 22.774], [3.556, 4.028, 22.778], [8.106, 5.675, 17.036], [6.368, 4.03, 22.726], [7.736, 4.958, 13.309], [8.808, 4.028, 22.77], [2.406, 9.277, 22.351], [7.828, 3.724, 18.589], [1.114, 7.528, 22.718], [5.16, 4.032, 18.821], [7.976, 7.58, 15.455], [9.293, 7.409, 17.162], [10.219, 2.427, 16.855], [7.713, 0.734, 13.917], [1.157, 5.772, 20.762], [3.334, 0.686, 13.51], [2.407, 5.776, 22.35], [7.662, 5.778, 22.351], [10.438, 7.446, 19.06], [5.383, 0.553, 19.17], [10.561, 8.922, 16.91], [10.244, 0.529, 21.245], [3.879, 9.281, 20.965], [3.555, 0.529, 22.78], [3.88, 5.78, 20.964], [1.154, 2.276, 20.763], [8.81, 0.527, 22.773], [4.995, 0.529, 21.257], [1.248, 0.47, 15.788], [7.104, 5.59, 15.17], [1.222, 9.061, 18.684], [6.032, 8.427, 15.179], [4.995, 4.031, 21.254], [6.267, 2.023, 16.778], [3.828, 4.07, 17.29], [6.267, 9.842, 13.94], [1.156, 9.273, 20.763], [9.127, 2.277, 20.957], [2.408, 2.278, 22.35], [3.553, 7.528, 22.779], [9.442, 4.077, 17.417], [6.615, 5.833, 18.562], [7.949, 0.464, 18.354], [2.355, 3.902, 18.439], [8.485, 3.964, 15.401], [3.196, 0.162, 15.675], [2.511, 7.404, 18.84], [1.382, 7.119, 14.37], [6.316, 0.781, 10.419], [8.716, 2.366, 13.185]]}, "run_times": ["melt and quench of 2 cells with the learned potential PET-MAD, 64 runs (153 atoms): 3,071 to 5,132 s each on 4 vCPUs (AMD EPYC, Intel Xeon).", "r²SCAN relaxation, 125 runs (153 atoms): 310 to 4,930 s each on 16 vCPUs (AMD EPYC, Intel Xeon).", "HSE06 single point, 4 runs (153 atoms): 398 to 984 s each on 16 vCPUs (AMD EPYC, Intel Xeon).", "r²SCAN relaxation, with no result as it passed its time limit: 21,604 s on 16 vCPUs (AMD EPYC)."]}